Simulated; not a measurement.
{"formula": "CsBiP2S6", "space_group": "P2_1", "property": "relaxed structure and formation energy", "method": {"name": "r²SCAN+rVV10", "program": "dft"}, "notes": ["A learned potential took the relaxation's first steps, and DFT finished it. No distortion of lower symmetry was looked for, except any that an order of spins or orbitals brings, so the crystal may be unstable against one.", "The values with spin–orbit coupling rest on a further run, with no atom moved. All the others leave it out. In our tests on four compounds of Pb, formation energies lay 0.12 eV per atom below measured enthalpies on average without the coupling, and 0.03 below with it.", "The hull is built from a list of measured and predicted phases of these elements, in the same method. Most of those were relaxed by a learned potential and then loosely by DFT, which in a few left the potential's cell as it was.", "Without spin–orbit coupling, which lowers free atoms of Tl, Pb, Bi and Po, the cohesive energy is too high.", "A label such as P1 counts that element's sites, in the structure's order.", "The formation energy is relative to bcc Cs, rhombohedral Bi, black P (measured enthalpies usually start from red P or else from white P, which lies higher) and orthorhombic S₈.", "Our list of phases has no other structure of this formula, so none was compared.", "Without spin–orbit coupling, the gap in r²SCAN+rVV10 of a compound of Pb, Bi or Po can be far wider than the real one, as it is in PbTe and Bi₂Te₃.", "With spin–orbit coupling a gap in r²SCAN+rVV10 is usually too narrow, so it needn't be nearer the real one than the gap without."], "values": {"formation_energy_eV_per_atom": -0.652, "energy_above_hull_meV_per_atom": 0, "cohesive_energy_eV_per_atom": 3.54, "band_gap_eV": 2.67, "gap_is_direct": true, "least_direct_gap_eV": 2.67, "density_g_per_cm3": 3.76, "volume_Å3_per_atom": 26.3, "magnetic_order": "none", "formation_energy_with_spin_orbit_eV_per_atom": -0.619, "band_gap_with_spin_orbit_eV": 1.94, "least_direct_gap_with_spin_orbit_eV": 1.97, "dimensions_of_bonding": 3, "is_polar": true, "nearest_neighbours_Å": {"P–S": 1.97, "Bi–S": 2.76, "Cs–S": 3.39}, "neighbours": {"Cs": "10 S at 3.39 to 4.01 Å [1 more S at 4.61 Å]", "Bi": "7 S at 2.76 to 3.17 Å [1 more S at 3.51 Å]", "P1 and P2": "3 S at 1.97 to 2.07 Å and 1 P at 2.25 Å", "S1 and S2": "1 P at 2.00 to 2.03 Å, 1 Bi at 2.78 to 3.11 Å (P–S–Bi 84 to 93°) and 2 Cs at 3.51 to 3.90 Å", "S3": "1 P at 2.07 Å and 2 Bi at 2.76 and 3.17 Å", "S4": "1 P at 1.97 Å and 4 Cs at 3.39 to 3.89 Å", "S5": "1 P at 2.05 Å, 2 Bi at 2.96 and 3.14 Å and 1 Cs at 3.70 Å", "S6": "1 P at 2.06 Å, 1 Bi at 2.76 Å (P–S–Bi 84°) and 1 Cs at 4.01 Å"}, "shortest_distances_of_other_pairs_Å": {"Bi–P": 3.28, "Cs–P": 4.02}, "lowest_mixture_of_other_formulas": [{"formula": "Cs3Bi2P3S12", "space_group": "P2_1/c", "share_of_atoms": 0.444, "formation_energy_eV_per_atom": -0.783, "structure_is_from": "the Materials Project"}, {"formula": "CsBiP2S7", "space_group": "P2_1/c", "share_of_atoms": 0.367, "formation_energy_eV_per_atom": -0.615, "structure_is_by_analogy": true}, {"formula": "Bi4(P2S6)3", "space_group": "P2_1/c", "share_of_atoms": 0.156, "formation_energy_eV_per_atom": -0.376, "structure_is_by_analogy": true}, {"formula": "P", "share_of_atoms": 0.033}], "energy_above_that_mixture_meV_per_atom": -20}, "structure": {"cell": {"a": 6.805, "b": 7.374, "c": 10.517, "beta": 94.54}, "sites": [["Cs", "2a", 0.2311, 0, 0.0069], ["Bi", "2a", 0.2801, 0.7768, 0.4846], ["P", "2a", 0.1791, 0.3084, 0.336], ["P", "2a", 0.2709, 0.544, 0.219], ["S", "2a", 0.0622, 0.7315, 0.2519], ["S", "2a", 0.0814, 0.7165, 0.7379], ["S", "2a", 0.1569, 0.4239, 0.5133], ["S", "2a", 0.2816, 0.4758, 0.0384], ["S", "2a", 0.404, 0.1234, 0.3377], ["S", "2a", 0.472, 0.1275, 0.6823]], "relaxed_in": "r²SCAN+rVV10", "before_relaxation": {"source": "a guess, made by putting other elements into another crystal's structure, and relaxing or resizing it with learned potentials", "space_group": "P2_1", "cell": {"a": 6.944, "b": 7.58, "c": 10.532, "beta": 94.5}, "sites": [["Cs", "2a", 0.2341, 0, 0.0068], ["Bi", "2a", 0.2923, 0.7611, 0.4895], ["P", "2a", 0.1872, 0.3165, 0.3393], ["P", "2a", 0.2687, 0.5472, 0.2186], ["S", "2a", 0.0643, 0.7273, 0.2545], ["S", "2a", 0.0705, 0.726, 0.7299], ["S", "2a", 0.1745, 0.4273, 0.5177], ["S", "2a", 0.277, 0.4776, 0.0388], ["S", "2a", 0.4029, 0.1317, 0.3369], ["S", "2a", 0.4766, 0.1299, 0.6872]]}}, "notes_on_the_results": {"notes": ["Through its 7 S, Bi shares edges with 2 P, and corners with 4 Bi and 3 P. Through its 3 S, P1 shares an edge with 1 Bi, and corners with 3 Bi. Through its 3 S, P2 shares an edge with 1 Bi. That count leaves out Cs.", "No moments survive from a start with parallel spins.", "The band gap is direct, at the zone-boundary point k = (0.5, 0, 0). The conduction bands are as low at a point near k = (0.32, 0, 0.4), to within 0.01 eV. Here k is in the reciprocal axes of the conventional cell."], "on_the_method": {"known_error": "On compounds with a large volume per atom in our tests, it missed measured formation enthalpies by 0.06 eV per atom and volumes by 1.7% on average. Its competing phases and elements may have used any of our builds. Put on one zero, their energies agreed within 0.13 meV per atom in nine of ten, but about one magnetic run in fifty ended in another state."}}, "run_times": {"relaxation_and_ground_state": ["The learned potential PET-MAD, first guess at the structure, which DFT may not use (20 atoms): 14 s on 4 vCPUs (AMD EPYC).", "r²SCAN+rVV10 single point, 2 runs (20 atoms): 11 s (24 k-points, spin-polarised) and 26 s (80 k-points) on 16 vCPUs.", "r²SCAN+rVV10 single point (20 atoms, 12 k-points): 17 s on 4 vCPUs (Intel Xeon).", "r²SCAN+rVV10 relaxation (20 atoms, 24 k-points, 7 steps): 22 s on 16 vCPUs (Intel Xeon).", "r²SCAN+rVV10 single point with band energies, 3 runs (20 atoms, 24 k-points): from 11 s (bands at 10 k-points) to 26 s (bands at 55 k-points) on 16 vCPUs (Intel Xeon), summing to 50 s.", "r²SCAN+rVV10+SOC single point with band energies, 2 runs (20 atoms, 12 k-points): 16 s (bands at 14 k-points) and 51 s (with a search for the band edges over many further k-points) on 16 vCPUs.", "Together these used 49 vCPU-minutes."]}}